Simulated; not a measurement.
{"formula": "GdYF6", "space_group": "P-6", "property": "refractive index and optical absorption", "method": {"name": "r²SCAN by independent particles, moved to HSE06's gap, without excitons, local fields, phonons or spin–orbit coupling", "program": "dft", "known_error": "We have no test on magnets, and in our tests on 54 other crystals with direct gaps over 1.2 eV, it missed the refractive index measured below the gap by 3% on average."}, "notes": ["In a magnet one shift for all transitions is crude, and those within an ion's own shell, which colour many such crystals, are missing. r²SCAN misplaces the f levels of Gd, so the transitions from or to them are unreliable.", "The onsets rest on HSE06's gap, which is too narrow in such halides, and leave out excitons, which lower a real edge and so take back part of that error. In our tests on five, that gap lay from 1.5 eV under the measured edge of absorption to 0.3 above it.", "The remaining notes are on the crystal's structure and ground state.", "The gap of a halide in r²SCAN is typically 25 to 35% too narrow, by our tests.", "r²SCAN can choose the wrong magnetic order, or give one to a crystal that really has none."], "caution": "The crystal's structure or ground state is in some doubt; see the notes after the results.", "structure": {"cell": {"a": 5.922, "c": 3.618}, "sites": [["Gd", "1a", 0, 0, 0], ["Y", "1d", "1/3", "2/3", 0.5], ["F", "3j", 0.0738, 0.4232, 0], ["F", "3k", 0.2621, 0.2523, 0.5]], "relaxed_in": "r²SCAN", "starting_structure": "a calculated one from the Open Quantum Materials Database"}, "values": {"refractive_index_at_long_wavelengths": 1.5, "electronic_permittivity": 2.24, "refractive_index_at_589_nm": 1.5, "refractive_index_at_589_nm_by_polarisation": {"across c": 1.5, "along c": 1.52}, "birefringence_at_long_wavelengths": 0.023, "birefringence_at_589_nm": 0.023, "abbe_number": 120, "onset_of_direct_absorption_at_1_per_μm_eV": 10.1, "onset_above_band_gap_eV": 0.17, "onset_of_direct_absorption_at_10_per_μm_eV": 10.21, "direct_absorption_at_589_nm_per_μm": 0, "efficiency_of_an_ideal_solar_cell_0.5_μm_thick_by_direct_absorption_percent": 0.0}, "ground_state": {"method": "r²SCAN", "program": "dft", "energy_above_hull_meV_per_atom": 21, "magnetic_order": "ferromagnetic", "kind_of_order_is_decided_in_this_method": false}, "notes_on_the_results": {"notes": ["Every transition is moved up by 3.30 eV, which makes the least direct gap 10.01 eV, as in HSE06. The band gap in HSE06 is 9.93 eV, and without a phonon or the flip of a spin nothing is absorbed between the two.", "The transition across r²SCAN's least direct gap, at M, is forbidden or nearly so: its Kane energy 2|p|²/m is under 0.01 eV. The first transition at that point whose mean Kane energy is 1 eV or more lies 2.39 eV higher.", "The polarisations' onsets lie close together: their spread, from where one reaches 1 per μm to where all do, is 0.03 eV.", "Up to 17 eV, the mean ε₂, smoothed by 0.1 eV, has peaks of 0.39 at 10.3 eV and 4.7 at 14.8 eV.", "The remaining notes are on the crystal's structure and ground state.", "The magnetic order is undecided, since the lowest states are too close to rank with confidence.", "The gap depends on the order: in r²SCAN and on the same k-points, another state, with opposed spins and no net moment, has a gap that is 0.18 eV wider."]}, "run_times": {"this_property": ["HSE06 single point with band energies (8 atoms, 80 k-points, bands at 6 k-points, spin-polarised): 42 s on 16 vCPUs (Intel Xeon).", "r²SCAN single point with independent-particle optics (8 atoms, 490 k-points, 84 bands, k·p interpolation between the k-points, spin-polarised): 73 s on 4 vCPUs (Intel Xeon).", "r²SCAN single point with independent-particle optics (8 atoms, 490 k-points, 1 k-point for the optics, 36 empty bands, spin-polarised): 82 s on 4 vCPUs (Intel Xeon).", "Together these used 22 vCPU-minutes."]}}